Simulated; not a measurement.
{"formula": "Rh4Pt3Zn", "space_group": "C2/m", "property": "electric field gradients and quadrupole couplings", "method": {"name": "r²SCAN", "program": "dft", "known_error": "These runs use's own PAW data, which differ from the ground state's."}, "notes": ["The gradients are for atoms at rest. Vzz is the tensor's principal value of largest size. A coupling is the size of eQVzz/h, for the isotope's tabulated quadrupole moment Q (Stone, IAEA, INDC(NDS)-0833, 2021). A site's number counts its element's sites in the structure's order.", "Spin–orbit coupling is left out, which can move the gradients at and beside Pt. In our tests it moved some heavy elements' by next to nothing, and Bi's in Bi₂Se₃ by over half."], "caution": "Some of these results are doubtful; see the notes after them.", "values": {"sites": {"Rh1": {"Vzz_1e21_V_per_m2": 1.54, "asymmetry": 0.38}, "Rh2": {"Vzz_1e21_V_per_m2": 1.72, "asymmetry": 0.64}, "Pt1": {"Vzz_1e21_V_per_m2": -3.1, "asymmetry": 0.8, "Vzz_axis": "towards a neighbouring Rh"}, "Pt2": {"Vzz_1e21_V_per_m2": -1.04, "asymmetry": 0.95, "Vzz_axis": "along a"}, "Zn": {"Vzz_1e21_V_per_m2": 0.5, "asymmetry": 0.31, "isotope": "67Zn", "quadrupole_coupling_size_MHz": 1.47, "highest_NQR_line_MHz": 0.433}}}, "structure": {"cell": {"a": 8.581, "b": 3.865, "c": 7.711, "beta": 116.85}, "sites": [["Rh", "4i", 0.249, 0, 0.3772], ["Rh", "4i", 0.2484, 0, 0.8709], ["Pt", "2a", 0, 0, 0], ["Pt", "4i", 0.499, 0, 0.2555], ["Zn", "2c", 0, 0, 0.5]], "relaxed_in": "r²SCAN", "starting_structure": "a calculated one from the Alexandria database"}, "ground_state": {"method": "r²SCAN", "program": "dft", "energy_above_hull_meV_per_atom": 59, "magnetic_order": "none"}, "notes_on_the_results": {"notes": ["At Pt2, a coarser mesh of k-points changes the gradient by 6%.", "By Löwdin's projections in the DFT code, Pt1's d orbitals hold 8.91 electrons, and dxy + dx²−y² − (dxz + dyz)/2 − dz² is −0.03, with z along the axis of Vzz; Pt2's d orbitals hold 8.92 electrons, and dxy + dx²−y² − (dxz + dyz)/2 − dz² is +0.03, with z along the axis of Vzz. These counts move charge from anions to cations, so they compare only between sites with like neighbours, and to about 0.03 electron. A positive imbalance makes Vzz more positive, but uneven p orbitals, which aren't counted, often outweigh it.", "The gradient at Pt1 and Pt2 is what is left of large parts that cancel.", "At Rh1, Rh2 and Zn, a coarser mesh of k-points may change the gradient by up to a quarter, or by 0.04 × 10²¹ V/m² where it is small.", "We haven't compared a gradient at Pt1 and Pt2 with measurement, so the known error doesn't cover it.", "Where the asymmetry is near 1, Vzz's sign and axis say little."]}, "run_times": {"this_property": ["r²SCAN single point with electric field gradients (8 atoms, 3,600 k-points): 84 s on 16 vCPUs (Intel Xeon).", "r²SCAN single point with electric field gradients on a coarser k-mesh as a check (8 atoms, 1,728 k-points): 83 s on 4 vCPUs (Intel Xeon).", "r²SCAN single point (8 atoms, 810 k-points): 12 s on 16 vCPUs (Intel Xeon).", "Together these used 31 vCPU-minutes."]}}